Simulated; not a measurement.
{"formula": "LaYPdSe3", "space_group": "P2_1/m", "property": "dielectric response", "method": {"name": "r²SCAN perturbation theory, at 0 K", "program": "dft", "known_error": "In our tests against measurements, in r²SCAN, electronic permittivities were typically 5% off (81 crystals)."}, "caution": "Some of these results are doubtful; see the notes after them.", "structure": {"cell": {"a": 8.107, "b": 4.063, "c": 9.229, "beta": 103.53}, "sites": [["La", "2e", 0.1932, 0.25, 0.2681], ["Y", "2e", 0.6827, 0.25, 0.1774], ["Pd", "2e", 0.0927, 0.25, 0.5966], ["Se", "2e", 0.0848, 0.25, 0.8708], ["Se", "2e", 0.5783, 0.25, 0.8491], ["Se", "2e", 0.7339, 0.25, 0.4862]], "relaxed_in": "r²SCAN", "starting_structure": "a calculated one from the Alexandria database"}, "values": {"static_permittivity": null, "electronic_permittivity": null, "ionic_permittivity": null, "refractive_index": null, "principal_refractive_indices": null, "birefringence": null, "reflectance_below_the_gap": null, "electronic_polarisability_Å3_per_formula_unit": null, "static_permittivity_tensor": null, "electronic_permittivity_tensor": null, "born_charges_e": null, "infrared_active_frequencies_cm-1": null, "permittivity_that_each_adds": null, "other_optical_frequencies_cm-1": null, "highest_polar_longitudinal_frequency_cm-1": null}, "ground_state": {"method": "r²SCAN", "program": "dft", "energy_above_hull_meV_per_atom": 29, "magnetic_order": "none"}, "notes_on_the_results": {"notes": ["The numbers that follow are only as calculated, and are too unsure to count as results. In r²SCAN the least direct gap is only 0.22 eV, under our limit of 0.3 eV, below which the response to a field may not be converged.", "Electronic permittivity ε∞, with the ions held: 10.09 along b, and from 9.32 to 10.08 in the plane of a and c, with a mean of 9.83. Well below the gap and above the vibrations, the mean gives a refractive index of 3.135, and the birefringence is 0.123. The least direct gap is only 0.22 eV in r²SCAN, whose gaps are usually too narrow, so the electronic permittivity and the figures that grow with it may be too large. In our tests r²SCAN's ε∞ was 7% above measurement in GaAs, but 29% in Cu₂O, whose band edge has d states.", "Born charges in e, as means over directions: La +4.49 (principal values +3.54, +4.96 and +4.97), Y +3.74 (principal values +2.65, +4.12 and +4.45), Pd −0.77 (principal values −1.09, −0.80 and −0.43), Se1 −2.34 (principal values −2.88, −2.43 and −1.72), Se2 −2.83 (principal values −3.27, −2.96 and −2.27), Se3 −2.28 (principal values −2.89, −2.44 and −1.51).", "The static permittivity is too unsure to count as a result. A polar vibration, at 19i cm⁻¹, is too near zero to tell whether the crystal would distort, since for such a vibration a real frequency under 20 cm⁻¹ can't be told from an imaginary one. From the electrons and the real vibrations alone, the static permittivity would be 20.7 along b, and from 18.8 to 23.6 in the plane of a and c, with a mean of 21.1.", "Optical vibrations at Γ, without the longitudinal shift, run from 19i to 206 cm⁻¹, and number 33. The lowest optical vibration's kinetic energy is 80% Pd and 13% Se, and the highest one's 61% Se and 34% Y. With the field that a long polar wave brings, the highest frequency in any direction is 232 cm⁻¹, and that vibration's kinetic energy is 51% Se and 38% Y.", "The remaining notes are on the crystal's structure and ground state.", "In r²SCAN, a gap as narrow as this crystal's is often half the real one, or less."]}, "run_times": {"this_property": ["r²SCAN DFPT Γ-point phonons, permittivity and Born charges with their ground state (12 atoms, 144 k-points, further k-points of its own for the field's response): 2.5 min on 16 vCPUs (AMD EPYC).", "r²SCAN DFPT Γ-point phonons with their ground state (12 atoms, 540 k-points): 3.6 min on 16 vCPUs (AMD EPYC).", "Together these used 98 vCPU-minutes."]}}